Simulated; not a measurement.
{"formula": "Rb3Tl3SnO8", "space_group": "R-3m", "property": "band gap", "method": {"name": "HSE06, without phonons or spin–orbit coupling, but for the values that name the coupling", "program": "dft", "known_error": "In our tests on 31 oxides and halides of Zn, Cd, Ga, In, Ge, Sn or Sb, HSE06's gap was nearly always narrower than the measured one, by 0.55 eV on average."}, "notes": ["The change that spin–orbit coupling makes to the gap is from HSE06 made self-consistent with it.", "Coordinates of k are in the reciprocal axes of the conventional cell."], "structure": {"cell": {"a": 6.771, "c": 19.7}, "sites": [["Rb", "9d", 0.5, 0, 0.5], ["Tl", "9e", 0.5, 0, 0], ["Sn", "3a", 0, 0, 0], ["O", "6c", 0, 0, 0.2743], ["O", "18h", 0.1525, 0.8475, 0.0572]], "relaxed_in": "r²SCAN", "starting_structure": "a calculated one from the Alexandria database"}, "values": {"band_gap_eV": 2.26, "gap_type": "indirect", "valence_top_at": "zone-boundary point k = (0, 0, 1.5)", "conduction_bottom_at": "Γ", "least_direct_gap_eV": 2.38, "least_direct_gap_at": "Γ", "band_gap_with_spin_orbit_eV": 2.26, "least_direct_gap_with_spin_orbit_eV": 2.38}, "ground_state": {"method": "r²SCAN", "program": "dft", "energy_above_hull_meV_per_atom": 2, "band_gap_eV": 1.43, "band_gap_with_spin_orbit_eV": 1.43, "magnetic_order": "none"}, "run_times": {"this_property": ["HSE06 single point (15 atoms, 4×4×4 k-mesh): 10 s on 16 vCPUs (AMD EPYC).", "HSE06 single point with band energies (15 atoms, 16 k-points, bands at 1 k-point): 13 s on 16 vCPUs (Intel Xeon).", "HSE06+SOC single point with band energies (15 atoms, 16 k-points, bands at 1 k-point): 1.7 min on 16 vCPUs (Intel Xeon).", "Together these used 33 vCPU-minutes."]}}